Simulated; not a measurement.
{"formula": "CaTaRu2", "space_group": "P4/mmm", "property": "orbital make-up of the electronic states", "method": {"name": "r²SCAN, with Löwdin's projections of the states", "program": "our DFT code", "known_error": "In our tests on 61 crystals, our DFT code and VASP agreed within 0.05 eV on a centre and 1 point on a share nine times in ten, but another choice of orbitals often changes a share by 10 to 60% of itself, and typically moves a centre by 0.1 eV, or by 0.3 for an early metal's d and 0.7 for a metal's p."}, "notes": ["Our DFT code projects the states on free atoms' orbitals, made orthogonal by Löwdin's method, and our own script averages over energy, so counts and shares are approximate.", "A shell's centre is the mean energy of the middle 80% of its filled states, over all its element's atoms, and its marks are the means around their 10% and 90% points. Its count includes its share of the bonds, so a formally empty shell has one too.", "Energies are from the Fermi level, and states are counted down to −12 eV, or −17 for Ta 5d. A shell may have gaps between its marks, so its centre is a mean and needn't be a level. Weight in a distant band can pull a mark far out, and the centre too.", "Densities of states are of both spins, and are converged to about 5%, except beside narrow peaks and in dips. Those at the Fermi level are averaged over about 0.1 eV, so beside a steep edge they take in its tail.", "The rest of the states lies in shells that aren't named, such as most elements' outer s, or in no orbital, as between the atoms. Most metals' empty p shells aren't projected on, so their neighbours' counts and shares take in part of that weight.", "The empty d shell of Ca is projected on for the shares, and not for the counts.", "The d shell of Ca is wide enough to take in part of the neighbours' states, so its weight at the Fermi level can be too high.", "These states are calculated without spin–orbit coupling, which would split Ta 5d."], "structure": {"cell": {"a": 3.186, "c": 6.901}, "sites": [["Ca", "1a", 0, 0, 0], ["Ta", "1b", 0, 0, 0.5], ["Ru", "2h", 0.5, 0.5, 0.2898]], "relaxed_in": "r²SCAN", "starting_structure": "a calculated one from the Alexandria database"}, "values": {"filled_shells": {"Ta 5d": {"electrons_per_atom": 3.7, "centre_eV": -2.98, "lower_mark_eV": -4.4, "upper_mark_eV": -0.8}, "Ru 4d": {"electrons_per_atom": 7.6, "centre_eV": -2.05, "lower_mark_eV": -3.9, "upper_mark_eV": -0.6}}, "states_at_the_fermi_level_per_eV_per_atom": 0.4, "mean_states_per_eV_per_atom_in_ranges_from_the_fermi_level": {"−1.5 to 0 eV": 1.31, "−0.3 to 0 eV": 0.6, "0 to 0.3 eV": 0.34, "0 to 1.5 eV": 0.46}, "shares_at_the_fermi_level_percent": {"Ru 4d": 45, "Ta 5d": 16, "Ca 3d": 13, "the rest": 26}, "states_at_the_fermi_level_per_eV_per_atom_of_its_element": {"Ca 3d": 0.21, "Ta 5d": 0.26, "Ru 4d": 0.36}}, "ground_state": {"method": "r²SCAN", "program": "our DFT code", "energy_above_hull_meV_per_atom": 56, "magnetic_order": "none"}, "notes_on_the_results": {"notes": ["Within 1.5 eV of the Fermi level the density of states, per eV and atom and averaged over about 0.1 eV, is highest (1.96) at −1.05 eV. It stays above half of that from −1.83 to −0.33 eV, which reaches beyond those 1.5 eV. Within 1.5 eV of the Fermi level it is lowest (0.20) at +0.60 eV."]}, "run_times": {"this_property": ["Our DFT code, r²SCAN single point with density of states, 2 runs (4 atoms, 605 k-points, 4,410-point k-mesh for the density of states): 20 s each on 4 vCPUs (AMD EPYC).", "Of these, the runs added for the analysis of the shells (methods run: r²SCAN) used 80 vCPU-seconds.", "Of these, the runs added for the analysis of the Fermi level (methods run: r²SCAN) used 80 vCPU-seconds.", "A calculation may also rest on runs that weren't added for it."]}}